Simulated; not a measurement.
{"material": "amorphous SiO₂/largely crystalline HfO₂ with an oxide layer of 75% Li and 25% Pr", "family": "dipole layers between amorphous silica and largely crystalline hafnia", "design": {"dopant": "Pr", "codopant": "Li", "share": 75}, "added_cations_1e14_per_cm2": {"Li": 5.44, "Pr": 1.81}, "method": "Learned potentials made this structure. NEP89 quenched the two films, and PET-MAD relaxed them, and then, with every mass set to 25 u, melted the middle of the stack at 5000 K, held it at 3200 K for 4.5 ps, cooled it to 1400 K in 9 ps and then to 100 K, and relaxed it. r²SCAN in our DFT code at 500 eV (PAW, Γ point, dipole correction) then relaxed it for up to 12 steps, towards 0.12 eV/Å. Atoms tagged 0 stayed where the potentials put them, and those tagged 2 moved as one body. The undoped stacks' and crystalline oxides' values were calculated beforehand in our DFT code, with the same PAW files. A threshold shift is the vacuum step of a blank, which is the same stack with a layer of HfO₂, less this stack's. The learned potential is poor for open 4f shells, so it melted La in place of Pr, and only the DFT relaxation tells the two apart. There Pr is trivalent, with its 4f electrons held in the core, so their levels are left out of the gap.", "check_against_measurements": "This method missed its check: for six elements, differences between mean shifts were 0.32 V off, where 0.25 was allowed and predicting no change gives 0.44. That supports a large change's direction, and not its size. The other quantities are unchecked. No measured shift was compared for Li. No measured shift was compared for Pr.", "limits": "There is no silicon channel, gate metal or fixed charge, and the layer was put at the interface by hand. The potentials have no explicit long-range electrostatics. PET-MAD's energies favour large dipoles more than r²SCAN's do, so it probably exaggerates differences between layers. The slab's free faces can set its gap. The melt's height is fixed by an assumed volume for each oxide, which the added thickness mostly repeats.", "note": "This is one small glass. Its step scatters from glass to glass by 0.6 to 1.2 V, depending on the layer, so only the mean of many is a prediction. A state's shares are as our DFT code divides it among the atoms, and another division would give other shares.", "caution": "Some of these results are doubtful; see the notes after them.", "zero_of_the_shifts": "The blank only adds HfO₂ to HfO₂, which should shift nothing, yet its vacuum step lies 0.26 ± 0.05 V from that of the stack with no layer, for an unknown cause. So the zero of these shifts is unsure by about that much, and those from the blank were mostly more negative than the measured ones.", "threshold_shift_of_all_cells_V": {"mean": -0.906, "standard_error": 0.068, "cells": 128, "mean_from_the_stack_with_no_layer": -0.641}, "r2SCAN": {"vacuum_step_hafnia_less_silica_eV": -0.771, "slab_gap_eV": 4.571, "highest_filled_state_shares": {"Si": 0.0, "O": 0.93, "Hf": 0.05, "Li": 0.02, "Pr": 0.01}, "lowest_empty_state_shares": {"Si": 0.0, "O": 0.39, "Hf": 0.61, "Li": 0.0, "Pr": 0.0}, "threshold_shift_V": -1.082, "largest_force_left_eV_per_angstrom": 0.096, "dopants": {"Li": {"effective_coordination_number": 3.01, "oxygen_bond_angstrom": 1.938, "share_of_its_oxygens_on_Si": 0.76, "share_of_its_oxygens_on_Hf": 0.29}, "Pr": {"effective_coordination_number": 4.83, "oxygen_bond_angstrom": 2.353, "share_of_its_oxygens_on_Si": 0.5, "share_of_its_oxygens_on_Hf": 0.6}}, "Si_O_Si_bridges": 43, "oxygens_on_one_Si": 10, "O_O_bonds": 0}, "structure_from_the_learned_potentials": {"cell_angstrom": [10.5, 10.5, 28.0], "elements": "Si Si Si O O O O O Si O O O O O O O O O Si O Si O O O Si O O O O O Si O Si O O Si Si O Si Si Si O O O Si O O O Si O O Si O Si Si O O O O O O O O Si O O O Si Si O Si Si Hf O O Hf Hf O Hf O O O O O O Hf O Hf O Hf Hf O O Hf Hf O O O O Hf O O Hf O O O O Hf Hf Hf O Hf O O O O O Hf O O O O O Hf O Hf Hf O Hf O O O Hf O Hf O O O O O Hf O O O Li Li Li O Li O Li Pr O Li O O O Pr", "tags": "10100011001001011011010010101011010110001111011001101101000110010101100012212221222112122222121212221112112111221111212111212122111122222121112111111111111111", "positions_angstrom": [[6.265, 9.231, 10.627], [5.356, 6.507, 5.947], [5.655, 1.408, 9.19], [4.18, 5.397, 5.786], [1.628, 4.806, 5.714], [1.114, 8.47, 7.881], [5.087, 2.148, 10.51], [5.806, 1.452, 12.852], [8.049, 5.33, 6.158], [6.78, 2.412, 8.611], [1.092, 1.981, 13.239], [6.089, 2.103, 6.095], [2.906, 4.525, 8.01], [3.235, 0.82, 12.371], [0.042, 10.028, 6.082], [7.384, 3.224, 11.334], [5.182, 3.978, 12.403], [6.75, 5.894, 5.353], [2.785, 5.615, 9.27], [7.593, 8.744, 11.364], [1.043, 8.726, 6.288], [5.592, 7.995, 9.804], [2.514, 9.02, 5.729], [9.442, 9.755, 8.415], [0.507, 2.235, 9.44], [4.476, 9.098, 7.633], [1.565, 6.236, 10.314], [7.927, 3.803, 6.667], [10.262, 7.135, 12.112], [8.487, 1.21, 6.864], [8.869, 3.546, 10.767], [1.413, 1.365, 10.607], [0.017, 8.71, 9.038], [9.779, 3.609, 12.17], [3.513, 2.834, 6.073], [2.099, 1.942, 11.993], [9.991, 2.326, 13.35], [0.571, 7.324, 5.628], [4.574, 1.642, 6.446], [4.758, 7.742, 8.467], [4.716, 0.24, 12.799], [9.41, 2.294, 9.901], [6.353, 0.002, 9.588], [5.058, 9.669, 11.645], [0.358, 5.767, 6.067], [1.053, 3.699, 9.578], [0.81, 8.916, 10.411], [5.62, 6.753, 7.529], [9.351, 6.058, 8.593], [3.88, 5.117, 10.369], [8.937, 4.994, 9.871], [4.083, 9.208, 6.052], [3.511, 5.751, 13.03], [3.774, 4.653, 11.915], [9.804, 0.37, 7.286], [9.556, 7.433, 9.375], [4.896, 7.964, 5.328], [0.142, 5.61, 7.688], [4.504, 1.344, 8.051], [9.207, 1.02, 12.902], [2.637, 3.467, 11.907], [0.369, 1.413, 7.991], [4.37, 0.25, 5.628], [5.939, 2.688, 11.793], [9.456, 5.36, 5.332], [2.21, 8.172, 12.296], [3.315, 7.041, 8.633], [1.117, 7.515, 11.357], [5.838, 9.239, 15.057], [8.207, 6.273, 7.479], [3.06, 4.377, 6.387], [7.349, 2.369, 7.075], [6.469, 7.729, 17.455], [9.844, 5.239, 22.616], [6.347, 8.046, 22.672], [7.96, 10.476, 18.534], [1.098, 9.197, 22.241], [9.846, 10.489, 22.617], [8.095, 3.946, 22.245], [2.807, 3.833, 18.946], [1.096, 7.727, 20.85], [1.094, 5.203, 20.658], [2.845, 5.239, 22.612], [4.605, 1.528, 17.023], [8.038, 1.265, 16.958], [2.846, 1.363, 21.142], [9.844, 3.699, 18.758], [8.098, 9.196, 22.245], [6.343, 2.796, 22.673], [6.345, 1.36, 21.147], [1.095, 3.947, 22.24], [8.093, 2.475, 20.859], [6.22, 3.937, 18.394], [2.847, 6.613, 21.142], [8.116, 4.989, 18.514], [4.604, 10.452, 20.659], [0.72, 8.714, 17.605], [2.847, 8.049, 22.668], [4.601, 5.203, 20.66], [4.596, 3.947, 22.242], [8.294, 3.755, 16.888], [0.961, 6.246, 16.956], [1.272, 10.385, 18.499], [8.097, 7.726, 20.856], [2.864, 7.387, 15.263], [7.973, 6.352, 16.962], [8.095, 5.2, 20.662], [2.569, 7.54, 17.168], [9.762, 7.469, 16.872], [2.812, 2.57, 17.406], [4.598, 7.727, 20.854], [9.844, 1.361, 21.145], [7.164, 9.889, 14.491], [5.514, 9.526, 16.637], [6.275, 9.143, 18.917], [6.397, 6.365, 19.037], [8.095, 10.451, 20.662], [6.419, 2.613, 16.882], [6.345, 5.237, 22.619], [9.865, 0.829, 18.87], [6.275, 3.636, 15.228], [9.966, 7.916, 15.008], [1.094, 10.452, 20.658], [9.886, 2.467, 17.031], [9.849, 8.048, 22.668], [4.732, 10.464, 18.424], [4.6, 9.197, 22.243], [1.094, 2.476, 20.851], [0.995, 4.956, 18.549], [6.027, 7.61, 15.158], [6.365, 1.214, 18.991], [9.784, 6.312, 18.956], [6.347, 6.61, 21.146], [4.596, 2.477, 20.853], [9.845, 6.612, 21.144], [6.346, 10.487, 22.621], [2.847, 10.489, 22.611], [1.216, 1.161, 16.985], [2.844, 2.799, 22.666], [4.58, 9.839, 14.145], [4.494, 5.113, 18.546], [2.913, 1.149, 19.006], [9.846, 2.798, 22.67], [3.103, 9.267, 18.149], [8.143, 3.948, 15.045], [1.128, 7.265, 14.27], [8.677, 7.161, 11.087], [2.733, 6.373, 18.96], [0.866, 4.578, 11.183], [4.005, 4.142, 16.753], [2.365, 9.791, 11.259], [8.962, 9.324, 13.342], [8.339, 8.855, 17.427], [3.437, 7.787, 13.518], [9.687, 2.81, 14.866], [4.61, 6.713, 17.245], [1.113, 3.633, 16.945], [4.819, 5.493, 15.004]]}, "structure_after_r2SCAN": {"cell_angstrom": [10.5, 10.5, 28.0], "elements": "Si Si Si O O O O O Si O O O O O O O O O Si O Si O O O Si O O O O O Si O Si O O Si Si O Si Si Si O O O Si O O O Si O O Si O Si Si O O O O O O O O Si O O O Si Si O Si Si Hf O O Hf Hf O Hf O O O O O O Hf O Hf O Hf Hf O O Hf Hf O O O O Hf O O Hf O O O O Hf Hf Hf O Hf O O O O O Hf O O O O O Hf O Hf Hf O Hf O O O Hf O Hf O O O O O Hf O O O Li Li Li O Li O Li Pr O Li O O O Pr", "tags": "10100011001001011011010010101011010110001111011001101101000110010101100012212221222112122222121212221112112111221111212111212122111122222121112111111111111111", "positions_angstrom": [[6.251, 9.254, 10.604], [5.356, 6.507, 5.947], [5.65, 1.423, 9.188], [4.18, 5.397, 5.786], [1.628, 4.806, 5.714], [1.114, 8.47, 7.881], [5.074, 2.184, 10.487], [5.754, 1.549, 12.837], [8.049, 5.33, 6.158], [6.78, 2.412, 8.611], [1.096, 2.074, 13.225], [6.089, 2.103, 6.095], [2.906, 4.525, 8.01], [3.209, 0.886, 12.29], [0.042, 10.028, 6.082], [7.374, 3.26, 11.312], [5.182, 4.067, 12.35], [6.75, 5.894, 5.353], [2.774, 5.624, 9.258], [7.588, 8.751, 11.311], [1.043, 8.726, 6.288], [5.57, 8.007, 9.811], [2.514, 9.02, 5.729], [9.442, 9.755, 8.415], [0.482, 2.271, 9.416], [4.476, 9.098, 7.633], [1.571, 6.269, 10.317], [7.927, 3.803, 6.667], [10.234, 7.174, 12.076], [8.487, 1.21, 6.864], [8.855, 3.57, 10.736], [1.371, 1.42, 10.596], [0.017, 8.71, 9.038], [9.787, 3.666, 12.11], [3.513, 2.834, 6.073], [2.078, 2.022, 11.959], [9.986, 2.402, 13.292], [0.571, 7.324, 5.628], [4.574, 1.642, 6.446], [4.758, 7.742, 8.467], [4.686, 0.326, 12.741], [9.382, 2.325, 9.857], [6.358, 0.018, 9.568], [5.067, 9.729, 11.623], [0.358, 5.767, 6.067], [1.018, 3.742, 9.551], [0.798, 8.949, 10.4], [5.62, 6.753, 7.529], [9.351, 6.058, 8.593], [3.896, 5.137, 10.324], [8.914, 5.015, 9.852], [4.083, 9.208, 6.052], [3.488, 5.857, 12.944], [3.769, 4.722, 11.876], [9.804, 0.37, 7.286], [9.567, 7.432, 9.369], [4.896, 7.964, 5.328], [0.142, 5.61, 7.688], [4.504, 1.344, 8.051], [9.244, 1.097, 12.786], [2.628, 3.541, 11.873], [0.369, 1.413, 7.991], [4.37, 0.25, 5.628], [5.917, 2.76, 11.762], [9.456, 5.36, 5.332], [2.152, 8.26, 12.297], [3.315, 7.041, 8.633], [1.102, 7.547, 11.347], [5.792, 9.379, 14.932], [8.207, 6.273, 7.479], [3.06, 4.377, 6.387], [7.349, 2.369, 7.075], [6.418, 7.907, 17.327], [9.759, 5.448, 22.448], [6.263, 8.255, 22.503], [7.872, 10.657, 18.374], [1.013, 9.406, 22.072], [9.761, 10.698, 22.449], [8.01, 4.155, 22.077], [2.732, 4.018, 18.794], [1.011, 7.936, 20.682], [1.01, 5.412, 20.49], [2.76, 5.448, 22.444], [4.525, 1.723, 16.855], [7.95, 1.423, 16.793], [2.761, 1.572, 20.974], [9.769, 3.895, 18.638], [8.013, 9.405, 22.077], [6.258, 3.005, 22.504], [6.26, 1.569, 20.979], [1.01, 4.156, 22.072], [8.009, 2.684, 20.69], [6.133, 4.138, 18.224], [2.762, 6.822, 20.974], [8.039, 5.176, 18.359], [4.519, 10.661, 20.491], [0.656, 8.892, 17.471], [2.762, 8.258, 22.499], [4.516, 5.412, 20.492], [4.511, 4.156, 22.074], [8.228, 3.911, 16.766], [0.89, 6.423, 16.794], [1.206, 10.57, 18.336], [8.012, 7.935, 20.688], [2.824, 7.544, 15.14], [7.913, 6.525, 16.798], [8.01, 5.409, 20.494], [2.498, 7.73, 17.027], [9.701, 7.649, 16.736], [2.728, 2.759, 17.245], [4.514, 7.936, 20.686], [9.759, 1.57, 20.976], [7.088, 10.016, 14.296], [5.505, 9.727, 16.499], [6.192, 9.338, 18.777], [6.335, 6.556, 18.883], [8.01, 10.66, 20.494], [6.355, 2.792, 16.741], [6.26, 5.446, 22.451], [9.785, 1.042, 18.691], [6.225, 3.832, 15.101], [9.946, 8.142, 14.884], [1.009, 10.661, 20.49], [9.812, 2.618, 16.948], [9.764, 8.257, 22.5], [4.657, 10.663, 18.259], [4.515, 9.406, 22.074], [1.009, 2.685, 20.682], [0.918, 5.147, 18.391], [5.973, 7.757, 15.042], [6.284, 1.42, 18.816], [9.707, 6.512, 18.79], [6.262, 6.819, 20.978], [4.512, 2.686, 20.684], [9.76, 6.821, 20.975], [6.262, 10.696, 22.452], [2.762, 10.698, 22.442], [1.14, 1.327, 16.82], [2.759, 3.008, 22.498], [4.483, 9.941, 14.08], [4.41, 5.295, 18.389], [2.831, 1.347, 18.841], [9.761, 3.007, 22.501], [3.034, 9.479, 17.956], [8.102, 4.108, 14.926], [1.119, 7.492, 14.156], [8.649, 7.146, 11.07], [2.65, 6.569, 18.799], [0.846, 4.627, 11.173], [3.896, 4.343, 16.597], [2.264, 9.877, 11.275], [8.919, 9.411, 13.209], [8.281, 9.019, 17.318], [3.459, 7.92, 13.431], [9.623, 2.919, 14.772], [4.548, 6.896, 17.107], [1.018, 3.806, 16.811], [4.754, 5.678, 14.912]]}, "notes_on_the_results": {"known_limit": "Where our DFT code holds a lanthanide's 4f shell in the core, it uses pslibrary's PAW files with an added f projector. That projector was set by agreement with VASP, so a repeat in VASP isn't wholly independent. "}, "run_times": ["melt and quench of 2 cells with the learned potential PET-MAD, 64 runs (158 atoms): 2,025 to 6,160 s each on 4 vCPUs (AMD EPYC, Intel Xeon).", "r²SCAN relaxation in our DFT code, 128 runs (158 atoms): 114 to 981 s each on 16 vCPUs (AMD EPYC, Intel Xeon).", "HSE06 single point in our DFT code, 4 runs (158 atoms): 711 to 928 s each on 16 vCPUs (Intel Xeon)."]}